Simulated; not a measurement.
{"formula": "YInSn2Cl8", "space_group": "P-1", "property": "Bader charges", "method": {"name": "r²SCAN+rVV10, with Bader's analysis of the density", "program": "our DFT code", "known_error": "In our tests on over 100 crystals, our DFT code's and VASP's mean charges of an element differed by 0.01 e in the median, and by about 0.3 e at most, in perchlorates, where our DFT code's match a calculation with all the electrons."}, "notes": ["Sites are numbered by element in the order of the structure's list, and are given only where an element's atoms differ by 0.05 e or more.", "A Bader charge is not an oxidation state: in a salt it's usually smaller, and in an alloy it also counts how the atoms share the space.", "Our own script averages the atoms' charges, and gives any maximum of the density on a bond between two like atoms of a non-metal or metalloid to those atoms.", "The values leave out spin–orbit coupling.", "The remaining notes are on the crystal's structure and ground state.", "The gap of a halide in r²SCAN+rVV10 is typically 25 to 35% too narrow, by our tests."], "caution": "The crystal's structure or ground state is in some doubt; see the notes after the results.", "structure": {"cell": {"a": 5.983, "b": 6.556, "c": 9.122, "alpha": 84.01, "beta": 87.47, "gamma": 90.86}, "sites": [["Y", "1a", 0, 0, 0], ["In", "1b", 0, 0, 0.5], ["Sn", "2i", 0.534, 0.5147, 0.7434], ["Cl", "2i", 0.2232, 0.839, 0.7886], ["Cl", "2i", 0.256, 0.3392, 0.9621], ["Cl", "2i", 0.263, 0.864, 0.215], ["Cl", "2i", 0.2503, 0.3905, 0.5729]], "relaxed_in": "r²SCAN+rVV10", "starting_structure": "a calculated one from the Alexandria database"}, "values": {"mean_charges_e": {"Y": 2.18, "In": 0.83, "Sn": 1.35, "Cl": -0.71}, "charges_of_unlike_sites_e": {"Cl1": -0.74, "Cl2": -0.71, "Cl3": -0.73, "Cl4": -0.68}, "mean_basin_volumes_Å3": {"Y": 14.2, "In": 31.4, "Sn": 25.2, "Cl": 31.8}}, "ground_state": {"method": "r²SCAN+rVV10", "program": "our DFT code", "energy_above_hull_meV_per_atom": 62, "magnetic_order": "none"}, "notes_on_the_results": {"notes": ["The remaining notes are on the crystal's structure and ground state.", "The crystal's relaxation moved far from the starting structure."]}, "run_times": {"this_property": ["Our DFT code, r²SCAN+rVV10 single point with Bader charges (12 atoms, 120 k-points): 17 s on 16 vCPUs (Intel Xeon)."]}}